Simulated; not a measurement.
{"formula": "Cs3LaBr6", "space_group": "C2/c", "property": "electric field gradients and quadrupole couplings", "method": {"name": "r²SCAN+rVV10", "program": "dft", "known_error": "In our tests on 74 crystals, 83 quadrupole couplings of various elements lay typically 10% from the measured ones, and within 25% four times in five, though small ones can be far off."}, "notes": ["The gradients are for atoms at rest. Vzz is the tensor's principal value of largest size. A coupling is the size of eQVzz/h, for the isotope's tabulated quadrupole moment Q (Stone, IAEA, INDC(NDS)-0833, 2021). A site's number counts its element's sites in the structure's order.", "The remaining notes are on the crystal's structure and ground state.", "The gap of a halide in r²SCAN+rVV10 is typically 25 to 35% too narrow, by our tests."], "caution": "Some of these results are doubtful; see the notes after them.", "structure": {"cell": {"a": 28.416, "b": 8.59, "c": 13.624, "beta": 98.93}, "sites": [["Cs", "8f", 0.049, 0.2054, 0.9221], ["Cs", "8f", 0.1565, 0.1835, 0.6449], ["Cs", "8f", 0.159, 0.3238, 0.2961], ["La", "4c", 0.25, 0.25, 0], ["La", "4e", 0, 0.2985, 0.25], ["Br", "8f", 0.058, 0.2597, 0.4433], ["Br", "8f", 0.0606, 0.0561, 0.1798], ["Br", "8f", 0.0599, 0.444, 0.6991], ["Br", "8f", 0.1725, 0.038, 0.9171], ["Br", "8f", 0.17, 0.4511, 0.0308], ["Br", "8f", 0.2495, 0.1085, 0.197]], "relaxed_in": "r²SCAN+rVV10", "starting_structure": "a calculated one from the Materials Project"}, "values": {"sites": {"Cs1": {"Vzz_1e21_V_per_m2": 3.36, "asymmetry": 0.18, "isotope": "133Cs", "quadrupole_coupling_size_MHz": 0.278, "highest_NQR_line_MHz": 0.059}, "Cs2": {"Vzz_1e21_V_per_m2": 3.7, "asymmetry": 0.52, "isotope": "133Cs", "quadrupole_coupling_size_MHz": 0.307, "highest_NQR_line_MHz": 0.064}, "Cs3": {"Vzz_1e21_V_per_m2": 3.22, "asymmetry": 0.18, "isotope": "133Cs", "quadrupole_coupling_size_MHz": 0.267, "highest_NQR_line_MHz": 0.057}, "La1": {"Vzz_1e21_V_per_m2": -4.95, "asymmetry": 0.64, "isotope": "139La", "quadrupole_coupling_size_MHz": 24.6, "highest_NQR_line_MHz": 5.05}, "La2": {"Vzz_1e21_V_per_m2": 4.38, "asymmetry": 0.51, "isotope": "139La", "quadrupole_coupling_size_MHz": 21.8, "highest_NQR_line_MHz": 4.55}, "Br1": {"Vzz_1e21_V_per_m2": 3.86, "asymmetry": 0.52, "Vzz_axis": "at 16° to its shortest bond (to La)", "isotope": "79Br", "quadrupole_coupling_size_MHz": 28.8, "highest_NQR_line_MHz": 15.0}, "Br2": {"Vzz_1e21_V_per_m2": -4.57, "asymmetry": 0.65, "Vzz_axis": "at 89° to its shortest bond (to La)", "isotope": "79Br", "quadrupole_coupling_size_MHz": 34.1, "highest_NQR_line_MHz": 18.2}, "Br3": {"Vzz_1e21_V_per_m2": 5.27, "asymmetry": 0.27, "Vzz_axis": "at 16° to its shortest bond (to La)", "isotope": "79Br", "quadrupole_coupling_size_MHz": 39.3, "highest_NQR_line_MHz": 19.9}, "Br4": {"Vzz_1e21_V_per_m2": -3.81, "asymmetry": 0.96, "Vzz_axis": "at 84° to its shortest bond (to La)", "isotope": "79Br", "quadrupole_coupling_size_MHz": 28.4, "highest_NQR_line_MHz": 16.3}, "Br5": {"Vzz_1e21_V_per_m2": 3.07, "asymmetry": 0.91, "Vzz_axis": "towards a neighbouring La", "isotope": "79Br", "quadrupole_coupling_size_MHz": 22.9, "highest_NQR_line_MHz": 12.9}, "Br6": {"Vzz_1e21_V_per_m2": 2.99, "asymmetry": 0.21, "Vzz_axis": "towards a neighbouring La", "isotope": "79Br", "quadrupole_coupling_size_MHz": 22.3, "highest_NQR_line_MHz": 11.2}}}, "ground_state": {"method": "r²SCAN+rVV10", "program": "dft", "energy_above_hull_meV_per_atom": 16, "magnetic_order": "none"}, "notes_on_the_results": {"notes": ["By Löwdin's projections, Br1's p orbital along the axis of Vzz holds 1.76 electrons, and the two across it 1.83 each on average; Br2's p orbital along the axis of Vzz holds 1.83 electrons, and the two across it 1.79 each on average; Br3's p orbital along the axis of Vzz holds 1.76 electrons, and the two across it 1.82 each on average. These counts move charge from anions to cations, so they compare only between sites with like neighbours, and to about 0.03 electron. In our tests an imbalance of under 0.2 electron followed the gradient poorly.", "Where the asymmetry is near 1, Vzz's sign and axis say little.", "The remaining notes are on the crystal's structure and ground state.", "Another structure of this formula, one built by analogy with a form of Cs₃LaI₆, in space group P4_2/m, lies 5 meV per atom below the crystal."]}, "run_times": {"this_property": ["r²SCAN+rVV10 single point with electric field gradients (40 atoms, 24 k-points): 36 s on 16 vCPUs (AMD EPYC).", "r²SCAN+rVV10 single point (40 atoms, 24 k-points): 57 s on 16 vCPUs (AMD EPYC).", "Together these used 25 vCPU-minutes."]}}